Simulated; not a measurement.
{"formula": "Cu2InAlSe2S2", "space_group": "C2", "property": "large polarons", "method": {"name": "r²SCAN, by Fröhlich's model and Feynman's solution of it, from the band masses, the Born charges and the vibrations at Γ", "program": "dft", "known_error": "In our tests on six simple semiconductors and halides, the electrons' coupling lay within 20% of the value that follows from measurements in five (listed by Devreese, arXiv:cond-mat/0004497) and was half of it in CuCl (whose measured phonon we took from memory), and holes, edges of d or f bands and compounds of Pb, Bi or Po weren't tested."}, "notes": ["Spin–orbit coupling is left out. Where an edge is made of the levels of In or Se, other than s levels, it can change that carrier's mass severalfold, and the other values change with the mass.", "Masses are in electron masses, at the polar phonons' energy from each band edge, and α is the Fröhlich coupling. The model leaves out short-range forces, which can trap a carrier whatever its α.", "The remaining notes are on the crystal's structure and ground state.", "r²SCAN puts Cu's and Ag's filled d levels too high, so such a compound's gap is typically 0.6 to 1.1 eV too narrow, and can close."], "caution": "Some of these results are doubtful; see the notes after them.", "structure": {"cell": {"a": 7.822, "b": 11.093, "c": 5.544, "beta": 134.79}, "sites": [["Cu", "2a", 0, 0, 0], ["Cu", "2b", 0, 0.7211, 0.5], ["In", "2a", 0, 0.4867, 0], ["Al", "2b", 0, 0.2293, 0.5], ["Se", "4c", 0.2315, 0.8518, 0.9993], ["S", "4c", 0.2331, 0.1162, 0.478]], "relaxed_in": "r²SCAN", "starting_structure": "a calculated one from the Open Quantum Materials Database"}, "values": {"electron_frohlich_coupling": 0.258, "electron_polaron_binding_meV": 8.7, "electron_polaron_mass_m_e": 0.16, "hole_frohlich_coupling": 0.727, "hole_polaron_binding_meV": 25, "hole_polaron_mass_m_e": 1.4, "mean_longitudinal_polar_phonon_meV": 34}, "ground_state": {"method": "r²SCAN", "program": "dft", "energy_above_hull_meV_per_atom": 45, "magnetic_order": "none"}, "notes_on_the_results": {"notes": ["ε∞ is 7.67 and ε₀ is 10.2, and 1/ε∞ − 1/ε₀, as a mean over directions, is 0.0320. The longitudinal polar modes that screen most lie between 17 and 53 meV. One mean stands for them only roughly.", "Electrons, at Γ: the conductivity mass is 0.16, and α uses ⟨√m⟩² = 0.15. Summed over the polar modes, α is 0.26, and with a mean phonon of 34 meV the length √(ħ/2mω) is 27.3 Å. The polaron is bound by 8.7 meV, and its mass is 0.16.", "Holes, at Γ: the conductivity mass is 1.2, and α uses ⟨√m⟩² = 1.2, over 2 bands. Summed over the polar modes, α is 0.73, and with a mean phonon of 34 meV the length √(ħ/2mω) is 9.6 Å. The polaron is bound by 24.6 meV, and its mass is 1.4. By direction and band, the masses run from about 0.17 to 5.1 or more, so one mass stands for them only roughly.", "Each band within 0.12 eV of an edge is calculated out to 0.4 Å⁻¹ from it, and interpolated smoothly between the calculated directions. The conductivity mass is from the carriers' mean squared speed in those bands, by Boltzmann's weights. Their kT is set to two fifths of the phonons' energy, so that a parabolic band's current would be carried at that energy.", "For the coupling and the range of masses, a band is taken as a parabola in each direction, which understates α and the polaron's mass where it flattens further out. Where it doesn't reach the phonons' energy, the parabola is fitted where it comes nearest to that, and is rough. In the coupling, a split-off band counts by its Boltzmann factor at 300 K, or is left out if it's over 0.04 eV away and flat in some direction. A polaron's mass is the conductivity mass times the factor that Feynman's whole solution gives for the ellipsoid that best fits its band.", "With so narrow a calculated gap, ε∞ and a light band's mass can be far off, and the polarons' values with them."]}, "run_times": {"this_property": ["r²SCAN DFPT Γ-point phonons, permittivity and Born charges with their ground state (8 atoms, 128 k-points, 432-point k-mesh for the density and further k-points of its own for the field's response): 2.0 min on 16 vCPUs (AMD EPYC).", "r²SCAN single point with band energies, 4 runs (8 atoms, 128 k-points): from 18 s (bands at 15 k-points) to 55 s (bands at 169 k-points) on 4 vCPUs, summing to 2.0 min.", "Together these used 40 vCPU-minutes."]}}